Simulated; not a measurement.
{"formula": "Ca3AlO", "space_group": "Pm-3m", "property": "magnetic moments under pressure", "method": {"name": "r²SCAN, from cells of slightly less and more volume with the shape and atoms relaxed, at 0 K", "program": "dft", "known_error": "In our tests of r²SCAN on three strongly magnetic metals, the net moment's fall with pressure was within 12% of the measured one in two of them, but three times too small in YFe₂, and in 29 crystals whose d ln m/d ln V was 1 or more, another meta-GGA found no magnetic order in half, and typically differed by a factor of two in the rest."}, "notes": ["The remaining notes are on the crystal's structure and ground state.", "r²SCAN can give a metal moments that are too large, or that the real one lacks, and can choose the wrong order."], "caution": "The crystal's structure or ground state is in some doubt; see the notes after the results.", "values": {"log_moment_slope_with_log_volume": 0.36, "hydrostatic_bulk_modulus_GPa": 54.9}, "structure": {"cell": {"a": 4.822}, "sites": [["Ca", "3c", 0, 0.5, 0.5], ["Al", "1a", 0, 0, 0], ["O", "1b", 0.5, 0.5, 0.5]], "relaxed_in": "r²SCAN", "starting_structure": "a calculated one, made by putting other elements into a structure from the Materials Project or the Crystallography Open Database and relaxing it with the learned potential PET-OMat"}, "ground_state": {"method": "r²SCAN", "program": "dft", "energy_above_hull_meV_per_atom": 13, "magnetic_order": "ferromagnetic", "kind_of_order_is_decided_in_this_method": false}, "notes_on_the_results": {"notes": ["With 2% less and more volume (steps of 0.02 in ln V), and the shape and atoms relaxed, in the same magnetic order, the pressure changes by +1.14 and −1.05 GPa, which is a bulk modulus of 54.9 GPa.", "The integral of the spin density's size, which is 0.11 μB per atom, changes by −0.73% when squeezed and by +0.73% when stretched, so d ln m/d ln V is 0.36. The net moment changes by −0.004 and +0.004 μB per formula unit.", "The remaining notes are on the crystal's structure and ground state.", "The magnetic order is undecided, since a rougher run with opposed spins, which are slight within the atomic spheres, ended near or below parallel spins and wasn't followed up."]}, "run_times": {"this_property": ["r²SCAN relaxation in a fixed cell, 3 runs (5 atoms, 864 k-points, spin-polarised, 1 step): 6 s each on 16 vCPUs (AMD EPYC), summing to 18 s."]}}